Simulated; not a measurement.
{"formula": "Tb3CuSnS7", "space_group": "P6_3", "property": "point defect", "of": {"defect": "Tb on Sn's site"}, "method": {"name": "r²SCAN supercell at one k-point, searched from several starting structures in PBEsol, corrected for its size, and set against HSE06's band edges, with the 4f electrons of Tb held in the core, as many as Tb³⁺ has", "program": "VASP 6.6.1, with our DFT code for the band edges and the permittivity, and pydefect 0.10.1 for the correction", "known_error": "This sort of defect wasn't checked systematically, but donors' levels deeper than 0.1 eV were 0.4 eV from measured ones on average, and anion vacancies' 0.6 eV; any level at which the 4f shell of Tb gains or loses an electron is missing, and so is any charge that needs one, and localised holes were up to 0.8 eV too deep; formation energies were 0.5 eV off for Schottky and Frenkel pairs, nearly all in halides, and a like calculation of neutral oxygen vacancies was 0.8 eV off."}, "notes": ["Charges from +1 to −1 were calculated, in a supercell of 48 atoms whose images lie 9.8 Å apart. There, at one mean-value k-point, away from Γ, VASP relaxed nine defect structures with PBEsol, and then, with r²SCAN, the best at each charge that the defect held. A relaxation stops, often at its first step in the second functional, once it is predicted to gain under 4 meV more in the first or 8 meV in the second, and that gain is counted. One that runs out of steps may have up to 50 meV left. The size correction (after Kumagai and Oba) uses a static permittivity of 14.5 to 15.6 by axis.", "The remaining notes are on the crystal's structure and ground state.", "Tb is calculated as trivalent, with its 4f electrons held in the core, so their moment and levels are left out. Its PAW file is pslibrary's, regenerated with an added f projector that was set by agreement with VASP.", "r²SCAN puts Cu's and Ag's filled d levels too high, so such a compound's gap is typically 0.6 to 1.1 eV too narrow, and can close.", "The ground state's values with spin–orbit coupling are our DFT code's without it, plus the changes that VASP finds in r²SCAN, since our DFT code can't add it with our PAW files that hold 4f electrons in the core."], "caution": "Some of these results are doubtful; see the notes after them.", "structure": {"cell": {"a": 9.756, "c": 6.251}, "sites": [["Tb", "6c", 0.1522, 0.3601, 0], ["Cu", "2a", 0, 0, 0.1122], ["Sn", "2b", "1/3", "2/3", 0.4342], ["S", "2b", "1/3", "2/3", 0.815], ["S", "6c", 0.0829, 0.5615, 0.2555], ["S", "6c", 0.1152, 0.2604, 0.5802]], "relaxed_in": "r²SCAN", "starting_structure": "a calculated one from the Materials Project"}, "values": {"host_band_gap_eV": 2.56, "stable_charges": [0, -1], "further_charges_may_be_stable": true, "transition_levels": [{"charges": "0/-1", "above_valence_band_eV": 0.4, "below_conduction_band_eV": 2.17, "kind": "hole localised at the defect"}], "formation_energy_with_fermi_level_at_valence_band_top_eV": {"0": 2.29, "-1": 2.69}, "formation_energy_with_fermi_level_in_mid_gap_eV": 1.4, "growth_for_these_energies": {"favours_the_defect": "most", "chemical_potentials_from_elements_at_0_K_eV": {"Tb": -5.28, "Sn": -0.48}, "in_equilibrium_with": ["solid Sn₂S₃ from the Materials Project", "solid Tb₂S₃ from the Materials Project"]}, "unpaired_electrons_outside_4f_shells": {"0": 1, "-1": 0}}, "ground_state": {"method": "r²SCAN", "program": "our DFT code", "energy_above_hull_meV_per_atom": 1, "magnetic_order_without_4f_moments": "none"}, "notes_on_the_results": {"notes": ["Aligned by the mean electrostatic potential, HSE06's valence-band top lies 0.52 eV below r²SCAN's, and its conduction-band bottom 0.17 eV above r²SCAN's, whose gap is 1.88 eV with the supercell's settings. These values leave out spin–orbit coupling, which hardly changes the ground state's gap. The 4f electrons of Tb are held in the core, so any band edge, level or trapping that they would bring is left out. Unless it is said below, a deep level stays put while those edges move, so its depth changes by that edge's shift.", "At the level (0/−1) the hole is localised on a single Cu (one with 3 S neighbours). Its energy is taken from the orbital that it empties, in the distorted cell with that orbital filled, since r²SCAN would spread it out, and moves with the valence-band top from r²SCAN to HSE06. In our tests holes that spread this far over their neighbours came out 0.2 to 0.3 eV too deep in a cell of the usual size. It isn't known whether the defect can turn positive, since no starting structure put a second hole into the first one's distortion.", "At a charge of −1, it has 4 S at 2.58 Å, where Sn had 4 S at 2.40 Å. At a charge of 0 the defect has the localised hole. 45% of its orbital is on one Cu, with 27% in all on three S nearby. The Cu's 3 bonds to S, of 2.21 Å, shorten by between 0.01 and 0.04 Å.", "These energies put the crystal 1 meV per atom above its competing phases of other formulas, which is within the functional's error, so it is taken as level with them, which narrows the chemical potentials' range or fixes them.", "The following capture's numbers are only for information, and aren't settled, since the carrier is loosely trapped, and in GaN such a one's emission came out 0.8 eV too low. At a charge of 0 the defect can capture an electron from the conduction-band bottom, which frees 2.17 eV. The atoms then move, by 3.6 amu^½ Å in mass-weighted distance, and give 0.36 eV to phonons, so the emission peaks at 1.81 eV. Of that relaxation, 0.14 eV is the correction for the cell's size, mostly for the ions' polarisation beyond it. The motion and its forces are only those within the cell. By the forces that set off that motion, the phonons' mean energy is 23 meV, and so the Huang–Rhys factor is 15. That makes the band 0.21 eV wide at half its height in the cold, and 0.33 eV at 300 K. The two states' parabolas cross 2.3 eV up, which is the classical barrier to capture without light. Any error in HSE06's gap passes into these energies.", "Only the nearest neighbours are listed, so longer bonds may be left out. HSE06 often makes so wide a gap too narrow, by a few tenths of an eV or, in the widest, by over 2 eV, so levels may lie further from one edge or both than is given, and one just inside the true gap may be missed. The edges' error also passes into the formation energies of charged states, and of those with a shallow or localised carrier."]}, "run_times": {"this_property": ["Our DFT code, r²SCAN single point (24 atoms, 36 k-points): 23 s on 4 vCPUs (AMD EPYC).", "Our DFT code, HSE06 single point with band energies (24 atoms, 36 k-points, bands at 1 k-point): 4.8 min on 16 vCPUs (AMD EPYC).", "Our DFT code, r²SCAN single point with band energies (24 atoms, 45 k-points, bands at 4 k-points): 35 s on 4 vCPUs (AMD EPYC).", "Our DFT code, r²SCAN DFPT Γ-point phonons, permittivity and Born charges with their ground state (24 atoms, 45 k-points, 288-point k-mesh for the field's response in a reduced basis): 32 min on 16 vCPUs (AMD EPYC).", "pydefect, finite-size charge corrections, 13 runs: 2 s each on 4 vCPUs (Intel Xeon), summing to 26 s.", "Its runs, timed or not, include those on the perfect crystal, and any on an element, but not those behind its hull of competing phases."]}}